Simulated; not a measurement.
{"formula": "ScTiPd4", "space_group": "Cmcm", "property": "optical response and colour of a metal", "method": {"name": "r²SCAN", "program": "dft", "known_error": "In our tests on 21 metals, its reflectance near 633 nm missed the measured one by 4 percentage points in the median, but by 19 to 28 in copper, TiN and AuAl₂, and in an earlier test by 38 in VN."}, "notes": ["The spectrum is that of independent particles, without local fields or spin–orbit coupling. The free electrons' damping isn't calculated, but taken as 0.1 eV. The transitions between bands are smeared by 0.1 eV, and their lifetimes, which would smooth peaks and dips, are left out.", "A reflectance is a flat surface's at normal incidence, and the colour is that of its mirror reflection in daylight. They and ε are means over polarisations. The film is free-standing and has that mean ε, and the sunlight is AM1.5G. The sphere is far smaller than the wavelength, and a value for a range is a mean over photon energy. The dip is the lowest clear local minimum from 390 to 750 nm, and its place is only rough.", "The lowest plasmon is taken as the first energy at which ε₁ rises through zero with an ε₂ under 2, or under 5 if that zero is sharp. The strongest peak of energy loss can lie far higher. Over 8 eV ε₁ often grazes zero, so the plasmon can be many eV wide, and another zero could have counted. Its energy hasn't been tested against measurement."], "structure": {"cell": {"a": 4.084, "b": 12.259, "c": 7.551}, "sites": [["Sc", "4c", 0, 0.1836, 0.25], ["Ti", "4c", 0, 0.4796, 0.25], ["Pd", "4a", 0, 0, 0], ["Pd", "4c", 0, 0.8395, 0.25], ["Pd", "8f", 0, 0.3426, 0.5154]], "relaxed_in": "r²SCAN", "starting_structure": "a calculated one from the Alexandria database"}, "values": {"unscreened_plasma_energy_of_free_electrons_eV": 3.19, "least_unscreened_plasma_energy_over_polarisations_eV": 2.21, "polarisation_of_plasmon_and_onset": "along c", "lowest_plasmon_eV": 10.35, "interband_onset_eV": null, "reflectance_percent": {"450 nm": 54, "550 nm": 49, "633 nm": 53, "650 nm": 52}, "permittivity_at_633_nm": {"ε1": 6.3, "ε2": 24}, "dip_in_reflectance": {"wavelength_nm": 550, "reflectance_percent": 49}, "interband_ε2": {"0.5 eV": 46, "0.75 eV": 44, "1 eV": 34, "1.25 eV": 26, "1.5 eV": 23, "2 eV": 23, "3 eV": 21, "5 eV": 9.0}, "colour_CIELAB": {"L*": 76, "a*": 3, "b*": -3, "C*": 4}, "sunlight_absorbed_by_an_opaque_piece_percent": 45, "daylight_through_a_10_nm_film_percent": 21, "width_of_hyperbolic_range_eV": 0.0, "absorption_of_a_small_sphere_in_water_um2_per_um3": {"400 to 700 nm": 11, "700 to 1350 nm": 4.8}, "mean_interband_ε2_from_800_to_2500_nm": 34}, "ground_state": {"method": "r²SCAN", "program": "dft", "energy_above_hull_meV_per_atom": 45, "magnetic_order": "none"}, "notes_on_the_results": {"notes": ["The free electrons' plasma energy is 3.19 eV (2.9 along a, 2.2 along b and 4.1 along c). The plasmon is given for light polarised along c, where the crystal conducts best. That polarisation's ε₁ first rises through zero at 1.05 eV, but with an ε₂ of 28 that is too damped to count as a plasmon. The lowest zero that is sharp, or has little loss, is the plasmon at 10.35 eV.", "For light polarised along c, the ε₂ of the transitions between bands is already over 1 at 0.3 eV, the lowest energy that is looked at, so no onset is given. A clear window, in which it stays under 1 just above the plasmon, is looked for only where the plasmon lies under 5 eV.", "At 633 nm, depending on the polarisation, it reflects 52% along a, 58% along b and 48% along c, a contrast of 10 points.", "The absorption of a small sphere of it in water has no strong, clear peak between 0.5 and 5 eV, but rises to 57 μm² per μm³ by 5 eV. The sphere's plasmon needs ε₁ near −3.5 and a small ε₂.", "From 0.3 eV, the lowest energy that is looked at, to 1.19 eV, ε₁ is negative for one polarisation and positive for another, and that is the widest of several such stretches. But to count as hyperbolic it has to be larger in size than ε₂ in both, and no such range is 0.05 eV wide. Within that stretch it comes nearest at 0.45 eV, where ε is 14 + 62i along a, 21 + 49i along b and −50 + 58i along c."]}, "run_times": {"this_property": ["r²SCAN single point with independent-particle optics (12 atoms, 324 k-points, 215 bands, k·p interpolation between the k-points): 6.0 min on 4 vCPUs (Intel Xeon)."]}}